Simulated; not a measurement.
{"formula": "Cu2InSe3", "space_group": "Cc", "property": "electric field gradients and quadrupole couplings", "method": {"name": "r²SCAN", "program": "dft", "known_error": "In our tests on 74 crystals, 83 quadrupole couplings of various elements lay typically 10% from the measured ones, and within 25% four times in five, though small ones can be far off."}, "notes": ["The gradients are for atoms at rest. Vzz is the tensor's principal value of largest size. A coupling is the size of eQVzz/h, for the isotope's tabulated quadrupole moment Q (Stone, IAEA, INDC(NDS)-0833, 2021). A site's number counts its element's sites in the structure's order.", "Spin–orbit coupling is left out, which can move the gradients at and beside In. In our tests it moved some heavy elements' by next to nothing, and Bi's in Bi₂Se₃ by over half."], "caution": "Some of these results are doubtful; see the notes after them.", "values": {"sites": {"Cu1": {"Vzz_1e21_V_per_m2": -0.86, "asymmetry": 0.54, "Vzz_axis": "towards a neighbouring Se", "isotope": "63Cu", "quadrupole_coupling_size_MHz": 4.56, "highest_NQR_line_MHz": 2.38}, "Cu2": {"Vzz_1e21_V_per_m2": -0.54, "asymmetry": 0.41, "Vzz_axis": "at 60° to its shortest bond (to Se)", "isotope": "63Cu", "quadrupole_coupling_size_MHz": 2.88, "highest_NQR_line_MHz": 1.48}, "In": {"Vzz_1e21_V_per_m2": 3.74, "asymmetry": 0.96, "isotope": "115In", "quadrupole_coupling_size_MHz": 69.9, "highest_NQR_line_MHz": 10.7}, "Se1": {"Vzz_1e21_V_per_m2": -11.4, "asymmetry": 0.47}, "Se2": {"Vzz_1e21_V_per_m2": 11.7, "asymmetry": 0.15}, "Se3": {"Vzz_1e21_V_per_m2": 11.5, "asymmetry": 0.08}}}, "structure": {"cell": {"a": 6.992, "b": 12.064, "c": 6.933, "beta": 109.48}, "sites": [["Cu", "4a", 0, 0.0812, 0], ["Cu", "4a", 0.0129, 0.2464, 0.5017], ["In", "4a", 0.016, 0.409, 0.0129], ["Se", "4a", 0.3686, 0.0933, 0.1116], ["Se", "4a", 0.3738, 0.2653, 0.6375], ["Se", "4a", 0.4092, 0.4164, 0.1375]], "relaxed_in": "r²SCAN", "starting_structure": "a calculated one from the Open Quantum Materials Database"}, "ground_state": {"method": "r²SCAN", "program": "dft", "energy_above_hull_meV_per_atom": 0, "magnetic_order": "none"}, "notes_on_the_results": {"notes": ["At Cu1, a coarser mesh of k-points changes the gradient by 9%.", "At Cu2, a coarser mesh of k-points changes the gradient by 11%.", "By Löwdin's projections, Cu1's d orbitals hold 9.71 electrons, and dxy + dx²−y² − (dxz + dyz)/2 − dz² is −0.05, with z along the axis of Vzz; Cu2's d orbitals hold 9.71 electrons, and dxy + dx²−y² − (dxz + dyz)/2 − dz² is −0.03, with z along the axis of Vzz. These counts move charge from anions to cations, so they compare only between sites with like neighbours, and to about 0.03 electron. A positive imbalance makes Vzz more positive, but uneven p orbitals, which aren't counted, often outweigh it.", "At In, Se1, Se2 and Se3, a coarser mesh of k-points may change the gradient by up to a quarter, or by 0.04 × 10²¹ V/m² where it is small.", "Where the asymmetry is near 1, Vzz's sign and axis say little."]}, "run_times": {"this_property": ["r²SCAN single point with electric field gradients, 2 runs (12 atoms): 25 s (288 k-points) and 52 s (9×9×9 k-mesh) on 16 vCPUs (AMD EPYC).", "r²SCAN single point (12 atoms, 288 k-points): 27 s on 16 vCPUs (AMD EPYC).", "Together these used 28 vCPU-minutes."]}}